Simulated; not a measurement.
{"formula": "MgNiB4", "space_group": "Pbam", "property": "orbital make-up of the electronic states", "method": {"name": "r²SCAN, with Löwdin's projections of the states", "program": "our DFT code", "known_error": "In our tests on 61 crystals, our DFT code and VASP agreed within 0.05 eV on a centre and 1 point on a share nine times in ten, but another choice of orbitals often changes a share by 10 to 60% of itself, and typically moves a centre by 0.1 eV, or by 0.3 for an early metal's d and 0.7 for a metal's p."}, "notes": ["Our DFT code projects the states on free atoms' orbitals, made orthogonal by Löwdin's method, and our own script averages over energy, so counts and shares are approximate.", "A shell's centre is the mean energy of the middle 80% of its filled states, over all its element's atoms, and its marks are the means around their 10% and 90% points. Its count includes its share of the bonds, so a formally empty shell has one too.", "Energies are from the Fermi level, and states are counted down to −12 eV, or −17 for B 2p. A shell may have gaps between its marks, so its centre is a mean and needn't be a level. Weight in a distant band can pull a mark far out, and the centre too.", "Densities of states are of both spins, and are converged to about 5%, except beside narrow peaks and in dips. Those at the Fermi level are averaged over about 0.1 eV, so beside a steep edge they take in its tail.", "The rest of the states lies in shells that aren't named, such as most elements' outer s, or in no orbital, as between the atoms. Most metals' empty p shells aren't projected on, so their neighbours' counts and shares take in part of that weight."], "structure": {"cell": {"a": 5.8, "b": 11.153, "c": 3.196}, "sites": [["Mg", "4g", 0.1272, 0.1512, 0], ["Ni", "4g", 0.1387, 0.4108, 0], ["B", "4h", 0.0136, 0.6948, 0.5], ["B", "4h", 0.1143, 0.5504, 0.5], ["B", "4h", 0.1372, 0.9706, 0.5], ["B", "4h", 0.2084, 0.8145, 0.5]], "relaxed_in": "r²SCAN", "starting_structure": "a calculated one from the Open Quantum Materials Database"}, "values": {"filled_shells": {"Ni 3d": {"electrons_per_atom": 8.6, "centre_eV": -3.18, "lower_mark_eV": -5.5, "upper_mark_eV": -1.3}, "B 2p": {"electrons_per_atom": 2.8, "centre_eV": -4.88, "lower_mark_eV": -10.1, "upper_mark_eV": -1.3}}, "states_at_the_fermi_level_per_eV_per_atom": 0.3, "mean_states_per_eV_per_atom_in_ranges_from_the_fermi_level": {"−1.5 to 0 eV": 0.24, "−0.3 to 0 eV": 0.31, "0 to 0.3 eV": 0.26, "0 to 1.5 eV": 0.22}, "shares_at_the_fermi_level_percent": {"B 2p": 52, "Ni 3d": 40, "the rest": 8}, "states_at_the_fermi_level_per_eV_per_atom_of_its_element": {"Ni 3d": 0.72, "B 2p": 0.24}}, "ground_state": {"method": "r²SCAN", "program": "our DFT code", "energy_above_hull_meV_per_atom": 61, "magnetic_order": "none"}, "notes_on_the_results": {"notes": ["Within 1.5 eV of the Fermi level the density of states, per eV and atom and averaged over about 0.1 eV, is highest (0.36) at the lower end of that range. Within 1.5 eV of the Fermi level it is lowest (0.11) at −0.70 eV."]}, "run_times": {"this_property": ["Our DFT code, r²SCAN single point with density of states (24 atoms, 264 k-points, 1,512-point k-mesh for the density of states): 73 s on 16 vCPUs (Intel Xeon)."]}}